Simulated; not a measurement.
{"formula": "AlTa7N8", "space_group": "Fm-3m", "property": "relaxed structure and formation energy", "method": {"name": "r²SCAN", "program": "dft", "known_error": "On compounds other than oxides and halides in our tests, it missed measured formation enthalpies by 0.06 eV per atom and volumes by 1.6% on average. Its competing phases and elements may have used one too. Put on one zero, their energies agreed within 0.13 meV per atom in nine of ten, but about one magnetic run in fifty ended in another state."}, "notes": ["A learned potential took the relaxation's first steps, and DFT finished it. No distortion of lower symmetry was looked for, except any that an order of spins or orbitals brings, so the crystal may be unstable against one.", "The values with spin–orbit coupling rest on a further run, with no atom moved. All the others leave it out.", "The hull is built from a list of measured and predicted phases of these elements, in the same method. Most of those were relaxed by a learned potential and then loosely by DFT, which in a few left the potential's cell as it was.", "In our tests the cohesive energies of 22 transition metals missed by 0.4 eV per atom on average, and a compound carries its elements' errors in proportion.", "The states at the Fermi level are averaged over about 0.1 eV.", "A label such as Ta1 counts that element's sites, in the structure's order.", "The formation energy is relative to fcc Al, bcc Ta and N₂ molecules.", "Our list of phases has no other structure of this formula, so none was compared."], "values": {"formation_energy_eV_per_atom": -1.019, "energy_above_hull_meV_per_atom": 373, "cohesive_energy_eV_per_atom": 7.12, "band_gap_eV": 0.0, "states_at_fermi_level_per_eV_per_atom": 0.42, "unenhanced_sommerfeld_coefficient_mJ_per_K2_per_mol_of_atoms": 0.98, "density_g_per_cm3": 14.07, "volume_Å3_per_atom": 10.37, "magnetic_order": "none", "formation_energy_with_spin_orbit_eV_per_atom": -1.011, "band_gap_with_spin_orbit_eV": 0.0, "states_at_fermi_level_with_spin_orbit_per_eV_per_atom": 0.42, "dimensions_of_bonding": 3, "is_polar": false, "nearest_neighbours_Å": {"Al–N": 1.99, "Ta–N": 2.18}, "neighbours": {"Al": "6 N at 1.99 Å and 12 Ta at 3.08 Å [AlN₆ octahedron]", "Ta1": "6 N at 2.37 Å and 12 Ta at 3.08 Å [TaN₆ octahedron]", "Ta2": "6 N (2 at 2.18 and 4 at 2.19 Å), 2 Al at 3.08 Å and 10 Ta at 3.08 Å [TaN₆ octahedron, angles 80 to 100°]", "N1": "6 Ta at 2.18 Å", "N2": "1 Al at 1.99 Å and 5 Ta (4 at 2.19 and 1 at 2.37 Å)"}, "lowest_mixture_of_other_formulas": [{"formula": "TaN", "space_group": "P-62m", "share_of_atoms": 0.875, "formation_energy_eV_per_atom": -1.359, "structure_is_from": "the Materials Project"}, {"formula": "AlN", "space_group": "P6_3mc", "share_of_atoms": 0.125, "formation_energy_eV_per_atom": -1.631, "structure_is_from": "the Materials Project"}], "energy_above_that_mixture_meV_per_atom": 373}, "structure": {"cell": {"a": 8.722}, "sites": [["Al", "4a", 0, 0, 0], ["Ta", "4b", 0.5, 0.5, 0.5], ["Ta", "24d", 0, 0.25, 0.25], ["N", "8c", 0.25, 0.25, 0.25], ["N", "24e", 0.2285, 0, 0]], "relaxed_in": "r²SCAN", "before_relaxation": {"source": "an ordered model of a disordered alloy, made by putting other elements into a structure from the Materials Project or the Crystallography Open Database and relaxing it with the learned potential PET-OMat", "space_group": "Fm-3m", "cell": {"a": 8.767}, "sites": [["Al", "4a", 0, 0, 0], ["Ta", "4b", 0.5, 0.5, 0.5], ["Ta", "24d", 0, 0.25, 0.25], ["N", "8c", 0.25, 0.25, 0.25], ["N", "24e", 0.2291, 0, 0]]}}, "notes_on_the_results": {"notes": ["No lower state came from starting with parallel spins."]}, "run_times": {"relaxation_and_ground_state": ["The learned potential PET-MAD, first guess at the structure, which DFT may not use (16 atoms): 13 s on 4 vCPUs (Intel Xeon).", "r²SCAN single point, 5 runs (16 atoms): from 6 s (6×6×6 k-mesh, light settings) to 11 s (11×11×11 k-mesh) on 4 vCPUs (AMD EPYC), summing to 44 s.", "r²SCAN relaxation (16 atoms, 6×6×6 k-mesh, 6 steps): 9 s on 4 vCPUs (AMD EPYC).", "r²SCAN relaxation (16 atoms, 11×11×11 k-mesh, 4 steps): 14 s on 16 vCPUs (AMD EPYC).", "r²SCAN single point with band energies (16 atoms, 7×7×7 k-mesh, bands at 68 k-points): 6 s on 16 vCPUs (AMD EPYC).", "r²SCAN single point with density of states (16 atoms, 5×5×5 k-mesh, 10×10×10 k-mesh for the density of states): 10 s on 4 vCPUs (AMD EPYC).", "r²SCAN+SOC single point with density of states (16 atoms, 5×5×5 k-mesh, 10×10×10 k-mesh for the density of states): 10 s on 16 vCPUs (AMD EPYC).", "Together these used 13 vCPU-minutes."]}}